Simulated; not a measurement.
{"formula": "CaGa2As2", "space_group": "P6_3/mmc", "property": "point defect", "of": {"defect": "Ga vacancy"}, "method": {"name": "r²SCAN supercell at one k-point, searched from several starting structures in PBEsol, corrected for its size, and set against HSE06's band edges", "program": "VASP 6.6.1, with our DFT code for the band edges and the permittivity, and pydefect 0.10.1 for the correction"}, "notes": ["Charges from +3 to −3 were calculated, in a supercell of 70 atoms whose images lie 10.5 Å apart. There, at one mean-value k-point, away from Γ, VASP relaxed 19 defect structures with PBEsol, and then, with r²SCAN, the best at each charge that the defect held. A relaxation stops, often at its first step in the second functional, once it is predicted to gain under 4 meV more in the first or 8 meV in the second, and that gain is counted. One that runs out of steps may have up to 50 meV left. The size correction (after Kumagai and Oba) uses a static permittivity of 16 to 20 by axis, from our DFT code's perturbation theory with r²SCAN. That functional gives this crystal a direct gap of only 0.44 eV, so the permittivity is a rough one, from a coarse k-mesh that avoids the points of high symmetry.", "Two or more of the vacancy's holes can bond the anions around it in many ways, and the search began from few of those. In our tests on cations' vacancies a wider one lowered some states by over 1 eV, and changed the stable charges of 25 of 38, mostly by adding a positive one low in the gap. So at the charges that hold that many holes the energy may be too high, and a stable charge or a level may be missing or wrong. Whether a charge more positive than −2 is stable isn't known, since that turns on an energy that this method can't give.", "Only the nearest neighbours are listed, so longer bonds may be left out."], "caution": "Some of these results are doubtful; see the notes after them.", "structure": {"cell": {"a": 3.975, "c": 16.729}, "sites": [["Ca", "2a", 0, 0, 0], ["Ga", "4f", "1/3", "2/3", 0.1769], ["As", "4f", "1/3", "2/3", 0.6153]], "relaxed_in": "r²SCAN", "starting_structure": "a guess, made by putting other elements into another crystal's structure, and relaxing or resizing it with learned potentials"}, "values": {"host_band_gap_eV": 0.48, "stable_charges": [-2, -3], "further_charges_may_be_stable": true, "transition_levels": [{"charges": "-2/-3", "above_valence_band_eV": null, "below_conduction_band_eV": null}], "formation_energy_with_fermi_level_at_valence_band_top_eV": {"-2": null, "-3": 1.5}, "formation_energy_with_fermi_level_in_mid_gap_eV": 0.79, "growth_for_these_energies": {"favours_the_defect": "most", "chemical_potentials_from_elements_at_0_K_eV": {"Ga": -0.25}, "in_equilibrium_with": ["solid GaAs from the Materials Project", "solid Ca₃Ga₂As₄ (structure by analogy)"]}, "opposite_growth": {"chemical_potentials_from_elements_at_0_K_eV": {"Ga": -0.01}, "in_equilibrium_with": ["solid GaAs from the Materials Project", "solid CaGa₄ from the Materials Project"], "adds_to_formation_energy_eV": 0.24}}, "ground_state": {"method": "r²SCAN", "program": "our DFT code", "energy_above_hull_meV_per_atom": 0, "magnetic_order": "none"}, "notes_on_the_results": {"notes": ["Aligned by the mean electrostatic potential, HSE06's valence-band top lies 0.09 eV below r²SCAN's, and its conduction-band bottom 0.14 eV above r²SCAN's, whose gap is 0.25 eV with the supercell's settings. Unless it is said below, a deep level stays put while those edges move, so its depth changes by that edge's shift.", "The level (−2/−3) isn't settled: at a charge of −2, its hole might trap itself in so polar a crystal, and no distortion that would trap it was calculated. It isn't known whether the defect can turn positive.", "At a charge of −3, one Ga atom nearby moves 1.0 Å, to lie between two empty sites, and then has 6 As at 3.01 to 3.36 Å.", "At a charge of −1 it or the atoms near it can rearrange, but the best such structure that was found misses being stable by 0.37 eV where it comes nearest: its nearest Ga (at first 2.45 Å away) moves by under 0.05 Å on average, and its 3 nearest As (at first 2.52 Å away) move about 0.1 Å inwards.", "These further numbers aren't settled. A state at a charge of −2 isn't counted, since a carrier might trap itself more deeply. If it is counted, then by r²SCAN's own states, at −1, −2 and −3, (−2/−3) lies 0.24 eV inside the valence band, and (−1/−2) lies 0.04 eV inside the valence band. A carrier in a wide orbital is counted from its band edge there, and moves with it from r²SCAN to HSE06. The energy of so spread a hole depends on the cell. At its one k-point, the perfect crystal's highest filled level lies 0.91 eV below the valence-band top.", "These numbers aren't settled, and are only for information. With the Fermi level at the valence-band top, the formation energy came out at 1.41 eV or less at a charge of 0, 1.42 eV or less at −1 and 1.45 eV or less at −2. A bound isn't a run's energy, but that of the next charge with a weakly bound carrier added.", "The remaining notes are on the crystal's structure and ground state.", "In r²SCAN, a gap as narrow as this crystal's is often half the real one, or less."], "on_the_method": {"known_error": "This sort of defect wasn't checked systematically, but donors' levels deeper than 0.1 eV were 0.4 eV from measured ones on average, and anion vacancies' 0.6 eV; formation energies were 0.5 eV off for Schottky and Frenkel pairs, nearly all in halides, and a like calculation of neutral oxygen vacancies was 0.8 eV off."}}, "run_times": {"this_property": ["Our DFT code, r²SCAN single point (10 atoms, 72 k-points): 11 s on 4 vCPUs (Intel Xeon).", "Our DFT code, HSE06 single point with band energies, 2 runs (10 atoms, 98 k-points): 47 s (bands at 1 k-point) and 58 s (bands at 3 k-points) on 16 vCPUs (AMD EPYC).", "Our DFT code, r²SCAN single point with band energies (10 atoms, 128 k-points, bands at 4 k-points): 11 s on 4 vCPUs (Intel Xeon).", "Our DFT code, r²SCAN DFPT permittivity and Born charges with their ground state (10 atoms, 72 k-points): 87 s on 16 vCPUs (AMD EPYC).", "Our DFT code, r²SCAN DFPT Γ-point phonons with their ground state (10 atoms, 72 k-points): 12 min on 16 vCPUs (Intel Xeon).", "pydefect, finite-size charge corrections, 20 runs: 2 to 4 s each on 4 vCPUs, summing to 48 s.", "Its runs, timed or not, include those on the perfect crystal, and any on an element, but not those behind its hull of competing phases."]}}